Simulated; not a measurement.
{"formula": "C14H20N2S2", "space_group": "P-1", "property": "orbital make-up of the electronic states", "method": {"name": "r²SCAN+rVV10, with Löwdin's projections of the states", "program": "our DFT code", "known_error": "In our tests on 61 crystals, our DFT code and VASP agreed within 0.05 eV on a centre and 1 point on a share nine times in ten, but another choice of orbitals often changes a share by 10 to 60% of itself, and typically moves a centre by 0.1 eV, or by 0.3 for an early metal's d and 0.7 for a metal's p."}, "notes": ["Our DFT code projects the states on free atoms' orbitals, made orthogonal by Löwdin's method, and our own script averages over energy, so counts and shares are approximate.", "A shell's centre is the mean energy of the middle 80% of its filled states, over all its element's atoms, and its marks are the means around their 10% and 90% points. Its count includes its share of the bonds, so a formally empty shell has one too.", "What a shell has below the lowest energy that is counted, as in the 2s bands of N, O and F, is left out, so its count can be short.", "Energies are from the valence-band top, and states are counted down to −12 eV. A shell may have gaps between its marks, so its centre is a mean and needn't be a level. Weight in a distant band can pull a mark far out, and the centre too.", "The shares of the highest filled and the lowest empty state are means over any states that are degenerate with them. Those within 0.3 eV can differ, since a flatter band nearby can outweigh that state.", "The rest of the states lies in shells that aren't named, such as most elements' outer s, or in no orbital, as between the atoms.", "The remaining notes are on the crystal's structure and ground state.", "In a crystal of molecules, the gap in r²SCAN+rVV10 was typically 35 to 45% narrower than by G₀W₀ in our tests."], "structure": {"cell": {"a": 7.429, "b": 9.751, "c": 10.828, "alpha": 67.61, "beta": 71.03, "gamma": 75.79}, "sites": [["C", "2i", -0.0008, 0.1414, 0.3154], ["C", "2i", 0.0649, 0.2718, 0.4525], ["C", "2i", 0.1744, 0.3283, 0.9098], ["C", "2i", 0.1883, 0.4767, 0.8279], ["C", "2i", 0.2192, 0.2169, 0.8496], ["C", "2i", 0.2483, 0.5156, 0.684], ["C", "2i", 0.252, 0.6777, 0.5955], ["C", "2i", 0.2757, 0.5347, 0.2377], ["C", "2i", 0.2814, 0.2546, 0.7066], ["C", "2i", 0.2954, 0.4034, 0.6243], ["C", "2i", 0.3187, 0.8004, 0.077], ["C", "2i", 0.3137, 0.3724, 0.2427], ["C", "2i", 0.3413, 0.6371, 0.0892], ["C", "2i", 0.3416, 0.1118, 0.3881], ["H", "2i", 0.0083, 0.3851, 0.4556], ["H", "2i", 0.0451, 0.1938, 0.5587], ["H", "2i", 0.1227, 0.5692, 0.2788], ["H", "2i", 0.1273, 0.2977, 1.0215], ["H", "2i", 0.1522, 0.5638, 0.8748], ["H", "2i", 0.168, 0.8456, 0.1106], ["H", "2i", 0.204, 0.102, 0.9145], ["H", "2i", 0.2382, 0.3613, 0.1753], ["H", "2i", 0.2603, 0.6259, 0.0258], ["H", "2i", 0.3062, 0.6886, 0.4859], ["H", "2i", 0.3153, 0.169, 0.6584], ["H", "2i", 0.3154, 0.038, 0.4954], ["H", "2i", 0.342, 0.7309, 0.6208], ["H", "2i", 0.3406, 0.432, 0.5127], ["H", "2i", 0.3549, 0.5483, 0.3009], ["H", "2i", 0.3763, 0.8686, 0.9701], ["H", "2i", 0.3975, 0.8139, 0.1401], ["H", "2i", 0.4673, 0.3425, 0.1997], ["H", "2i", 0.4925, 0.5986, 0.0475], ["H", "2i", 0.4951, 0.1022, 0.3367], ["N", "2i", 0.0576, 0.762, 0.6146], ["N", "2i", 0.2646, 0.263, 0.3823], ["S", "2i", 0.1338, 0.8934, 0.7665], ["S", "2i", 0.2307, 0.0422, 0.2952]], "relaxed_in": "r²SCAN+rVV10", "starting_structure": "a measured one from the Crystallography Open Database"}, "values": {"filled_shells": {"C 2p": {"electrons_per_atom": 2.9, "centre_eV": -5.05, "lower_mark_eV": -9.1, "upper_mark_eV": -1.9}, "H 1s": {"electrons_per_atom": 0.7, "centre_eV": -5.45, "lower_mark_eV": -9.8, "upper_mark_eV": -2.6}, "N 2p": {"electrons_per_atom": 3.2, "centre_eV": -4.81, "lower_mark_eV": -9.3, "upper_mark_eV": -0.7}, "S 3p": {"electrons_per_atom": 4.1, "centre_eV": -2.02, "lower_mark_eV": -6.1, "upper_mark_eV": -0.1}}, "shares_within_0.3_eV_of_the_valence_band_top_percent": {"S 3p": 76, "C 2p": 9, "N 2p": 9, "H 1s": 2, "the rest": 4}, "shares_within_0.3_eV_of_the_conduction_band_bottom_percent": {"C 2p": 50, "S 3p": 22, "N 2p": 14, "H 1s": 4, "the rest": 9}, "shares_of_the_highest_filled_state_percent": {"S 3p": 74, "C 2p": 11, "N 2p": 9, "H 1s": 2, "the rest": 4}, "shares_of_the_lowest_empty_state_percent": {"C 2p": 52, "S 3p": 19, "N 2p": 13, "H 1s": 7, "the rest": 9}}, "ground_state": {"method": "r²SCAN+rVV10", "program": "our DFT code", "energy_above_hull_meV_per_atom": 142, "magnetic_order": "none"}, "notes_on_the_results": {"notes": ["The remaining notes are on the crystal's structure and ground state.", "Its volume ends 7% smaller than in the measured structure from which it began. The calculation leaves out thermal and zero-point expansion."]}, "run_times": {"this_property": ["Our DFT code, r²SCAN+rVV10 single point with density of states (76 atoms, 36 k-points, 336-point k-mesh for the density of states): 2.7 min on 16 vCPUs (AMD EPYC)."]}}